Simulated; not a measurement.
{"formula": "Sm2OS2", "space_group": "P2_1/c", "property": "surface energy and band edges", "of": {"face": "(1 0 -2)", "termination": "S, with Sm at 0.60 Å beneath it as cut"}, "method": {"name": "r²SCAN on a slab, with HSE06 for the band edges that are marked so", "program": "our DFT code", "known_error": "In our tests on ten faces, ionisation energies were on average 0.4 eV off in HSE06 and 0.8 in r²SCAN, and up to 1.1 and 1.7 too low (MgO), and seven faces' affinities 0.3 and 0.4 eV off on average, and up to 0.9 and 1.2; the surface energy is untested."}, "notes": ["The cut isn't flat, but goes round some atoms.", "The cut breaks 13.1 Sm–S (2.82 to 3.18 Å) and 3.3 Sm–O (2.32 Å) bonds per nm², for the two new faces together.", "The band edges leave out the 4f levels of Sm, which may really lie in the gap and set the ionisation energy or the affinity.", "The slab is bare and stoichiometric. A learned potential (PET-OMat) chose its cut and starting positions, from which r²SCAN relaxed it, with its middle held. A reconstruction may have been missed.", "The remaining notes are on the crystal's structure and ground state.", "Sm is calculated as trivalent, with its 4f electrons held in the core, so their moment and levels are left out. Its PAW file is pslibrary's, regenerated with an added f projector that was set by agreement with VASP.", "Sm's empty 4f level may really lie below the conduction band, and narrow the gap.", "The gap in r²SCAN is usually too narrow, unless a real 4f level lies inside it."], "caution": "The crystal's structure or ground state is in some doubt; see the notes after the results.", "structure": {"cell": {"a": 8.442, "b": 7.071, "c": 6.998, "beta": 99.01}, "sites": [["Sm", "4e", 0.079, 0.1389, 0.3173], ["Sm", "4e", 0.362, 0.5549, 0.249], ["O", "4e", 0.117, 0.0875, 0.6493], ["S", "4e", 0.1777, 0.6401, 0.5681], ["S", "4e", 0.4224, 0.2237, 0.4706]], "relaxed_in": "r²SCAN", "starting_structure": "a calculated one from the Materials Project", "slab": {"atoms": 120, "thickness_A": 20.3, "surface_cell": {"a": 7.07, "b": 17.23, "gamma": 90.0}}}, "values": {"surface_energy_J_per_m2": 0.81, "ionisation_energy_eV": 5.69, "electron_affinity_eV": 2.91, "ionisation_energy_hse06_eV": 6.06, "electron_affinity_hse06_eV": 2.69, "gap_at_face_eV": 2.77, "tensile_surface_stress_averaged_over_directions_N_per_m": 1.0, "outer_atoms_move_out_from_slab_middle_A": {"S": -0.13}}, "ground_state": {"method": "r²SCAN", "program": "our DFT code", "energy_above_hull_meV_per_atom": 4, "magnetic_order_without_4f_moments": "none"}, "notes_on_the_results": {"notes": ["The remaining notes are on the crystal's structure and ground state.", "Learned potentials relaxed some other structures of this formula and put them higher, and DFT didn't calculate them, so one may still be lower."]}, "run_times": {"this_property": ["The learned potential PET-OMat, first guess at the structure, which DFT may not use (20 atoms): 12 s on 4 vCPUs (AMD EPYC).", "The learned potential PET-OMat, screening and relaxations of candidate slabs, 4 runs: from 75 s (at most 128 atoms, 1 face) to 6.4 min (at most 128 atoms, 16 faces) on 16 vCPUs (AMD EPYC), summing to 13 min.", "Our DFT code, r²SCAN relaxation in a fixed cell, 6 runs (cell with vacuum): from 24 s (60 atoms, 9 k-points, 4 steps) to 69 s (120 atoms, 3 k-points, 7 steps) on 16 vCPUs (AMD EPYC), summing to 3.7 min.", "Our DFT code, r²SCAN single point, 8 runs (cell with vacuum): from 12 s (40 atoms, 9 k-points) to 66 s (120 atoms, 6 k-points) on 16 vCPUs (AMD EPYC), summing to 3.4 min.", "Our DFT code, r²SCAN single point, 4 runs: from 11 s (20 atoms, 3×3×3 k-mesh) to 24 s (40 atoms, 4 k-points, cell with vacuum) on 4 vCPUs (AMD EPYC), summing to 63 s.", "Our DFT code, r²SCAN single point with band energies, 3 runs (cell with vacuum): from 41 s (60 atoms, 9 k-points, bands at 16 k-points) to 2.8 min (120 atoms, 6 k-points, bands at 14 k-points) on 16 vCPUs (AMD EPYC), summing to 4.4 min.", "Our DFT code, r²SCAN single point with band energies, 2 runs (20 atoms, bands at 1 k-point): 10 s (3×3×3 k-mesh) and 11 s (24 k-points) on 4 vCPUs (AMD EPYC).", "Our DFT code, HSE06 single point with band energies (20 atoms, 24 k-points, bands at 2 k-points): 3.9 min on 16 vCPUs (AMD EPYC).", "Our DFT code, HSE06 single point (80 atoms, 2 k-points, cell with vacuum): 65 min on 32 vCPUs (AMD EPYC).", "Our DFT code, HSE06 single point, 2 runs (40 atoms, 4 k-points, cell with vacuum): 9.8 to 12 min each on 16 vCPUs (AMD EPYC).", "Together these used 48 vCPU-hours.", "These runs were for 3 cuts of its faces together."]}}